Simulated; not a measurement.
{"formula": "KMnVS3", "space_group": "Cmcm", "property": "refractive index and optical absorption", "method": {"name": "r²SCAN by independent particles, moved to HSE06's gap, without excitons, local fields, phonons or spin–orbit coupling", "program": "dft", "known_error": "We have no test on magnets, and in our tests on 54 other crystals with direct gaps over 1.2 eV, it missed the refractive index measured below the gap by 3% on average."}, "notes": ["HSE06 can open a false gap in a magnetic chalcogenide, pnictide or intermetallic compound of V, Cr, Fe, Co or Ni that is really a metal, or make a real gap far too wide: in one of our tests three times the measured one.", "The onsets share the error of HSE06's gap. In our tests on 44 magnetic insulators of 3d metals, HSE06 missed the measured gap, mostly an edge of absorption, by 0.7 eV on average, and was usually too wide.", "The remaining notes are on the crystal's structure and ground state.", "r²SCAN can choose the wrong magnetic order, or give one to a crystal that really has none."], "caution": "Some of these results are doubtful; see the notes after them.", "values": {"refractive_index_at_long_wavelengths": 2.86, "electronic_permittivity": 8.53, "refractive_index_at_589_nm": 2.3, "refractive_index_at_589_nm_by_polarisation": {"along a": 2.15, "along b": 2.44, "along c": 2.14}, "birefringence_at_long_wavelengths": 1.379, "birefringence_at_589_nm": 1.471, "abbe_number": null, "onset_of_direct_absorption_at_1_per_μm_eV": 1.26, "onset_above_band_gap_eV": 0.0, "onset_of_direct_absorption_at_10_per_μm_eV": 1.28, "direct_absorption_at_589_nm_per_μm": 16, "efficiency_of_an_ideal_solar_cell_0.5_μm_thick_by_direct_absorption_percent": 32.9}, "structure": {"cell": {"a": 3.714, "b": 14.333, "c": 9.546}, "sites": [["K", "4c", 0, 0.2529, 0.25], ["Mn", "4c", 0, 0.5308, 0.25], ["V", "4a", 0, 0, 0], ["S", "4c", 0, 0.9348, 0.25], ["S", "8f", 0, 0.3858, 0.5476]], "relaxed_in": "r²SCAN", "starting_structure": "a calculated one from the Alexandria database"}, "ground_state": {"method": "r²SCAN", "program": "dft", "energy_above_hull_meV_per_atom": 61, "magnetic_order": "antiferromagnetic"}, "notes_on_the_results": {"notes": ["Every transition is moved up by 1.07 eV, which makes the least direct gap 1.26 eV, as in HSE06. That is also its band gap.", "The transition across r²SCAN's least direct gap is weak: its Kane energy 2|p|²/m is 0.42 eV, as a mean over polarisations (0.58 along a, 0.00 along b and 0.69 along c). No transition at that point up to 3.0 eV higher has a mean Kane energy of 1 eV. But absorption is strong just above that gap, so the transition across the least direct gap doesn't describe the edge.", "Some polarisation reaches 1 per μm at 1.26 eV, and at 1.70 eV all of them do, a spread of 0.44 eV. By axis, it is first reached at 1.26 eV along a, 1.70 eV along b and 1.26 eV along c.", "Up to 8 eV, the mean ε₂, smoothed by 0.1 eV, has 5 peaks, of which the lowest in energy and the most prominent are 8.7 at 1.4 eV, 4.1 at 3.0 eV, 5.8 at 4.9 eV and 5.0 at 6.8 eV.", "Light of 589 nm lies above the direct gap, so the index there is the real part of a complex one, which we haven't tested and which can change fast with the wavelength. The mean index doesn't rise from 656 nm to 486, where it is 2.82 and 2.46, so it has no Abbe number.", "The mean indices, the absorption, its onsets and the efficiency are from n and k averaged over the three principal polarisations, whose permittivities are the eigenvalues of the complex tensor. The electronic permittivity is the mean of those eigenvalues in the static limit, and so needn't be the mean index squared. At 589 nm the three polarisations have indices of 1.52, 2.44 and 2.93, and coefficients 4πk/λ of 39, 3.6 and 6.4 per μm. The principal polarisations aren't all linear here, so their indices differ from those of linear ones, which give the birefringence. The calculated state has less symmetry than the space group, so the principal polarisations aren't those that the space group singles out, and this spectrum is that of one domain. The onsets that are given for single polarisations are for linear ones, which needn't be these. Where the polarisations differ much, a real film or powder can be far from their mean, depending on its grains' size and orientation. Strong transitions at lower photon energies push at least one polarisation's ε₁ near or below zero there. Local fields and those transitions' lifetimes would move and weaken that resonance, so the values at this wavelength are only rough.", "Sunlight (AM1.5G) offers 37.0 mA/cm² above the band gap of 1.26 eV, of which a film 500 nm thick on a mirror, with no reflection at its front, absorbs 37.0. With only the radiative loss of a perfect absorber with that gap, a film's efficiency would be 32.9%. That is as uncertain as the absorption near the edge.", "The shift exceeds the gap that it corrects, so the strength of the absorption near the edge is uncertain. Where that absorption is strong, the index is uncertain too, even at long wavelengths. In a magnet one shift for all transitions is crude, and those within an ion's own shell, which colour many such crystals, are missing. Its magnetic order, with its orbitals, has less symmetry than the given structure, and so adds to any difference between polarisations. Domains, or warmth, would average that part out.", "The order of its spins splits polarisations that the given structure makes alike, so the spread of the onsets is unsure, and the birefringence may owe something to that order.", "The remaining notes are on the crystal's structure and ground state.", "In its magnetic order, a distortion strains the crystal by up to 0.7% and shifts atoms by up to 0.04 Å, which is averaged out in the structure that is given.", "Calculated moments can open a gap as narrow as this crystal's in one that is really a metal, as r²SCAN's do in TaSe₂, though a real gap may also be wider."]}, "run_times": {"this_property": ["HSE06 single point with band energies (24 atoms, 18 k-points, bands at 8 k-points, spin-polarised): 56 s on 32 vCPUs (Intel Xeon).", "r²SCAN single point with independent-particle optics (24 atoms, 72 k-points, 246 bands, k·p interpolation between the k-points, spin-polarised): 3.7 min on 16 vCPUs (Intel Xeon).", "r²SCAN single point with independent-particle optics (24 atoms, 72 k-points, 1 k-point for the optics, 70 empty bands, spin-polarised): 73 s on 16 vCPUs (Intel Xeon).", "Together these used 1.8 vCPU-hours."]}}